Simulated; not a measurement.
{"formula": "CoIr5", "space_group": "Cmmm", "property": "Mössbauer parameters", "of": {"nucleus": "193Ir"}, "method": {"name": "r²SCAN", "program": "dft", "known_error": "These runs use the DFT code's usual PAW data, as the ground state did."}, "notes": ["The hyperfine field rests on the calculated magnetic order, leaves out its orbital and dipolar parts, which can be as large, and isn't given as a value. It has hardly been tested at this nucleus, and may be several times off.", "Spin–orbit coupling is left out, which can move the gradients at and beside Ir. In our tests it moved some heavy elements' by next to nothing, and Bi's in Bi₂Se₃ by over half.", "The gradients are those of the magnetic state, whose order, uneven filling of the orbitals or slight distortion can give a site a gradient or an asymmetry that the structure's symmetry forbids.", "The line was fitted to shifts from −2.26 to +0.26 mm/s, so one outside that range may be further off.", "The remaining notes are on the crystal's structure and ground state.", "r²SCAN puts the magnetic metals Cr, Fe and Co too low in energy beside many of their compounds, so one that has been made can seem unstable, most of all where that element is among its competing phases.", "r²SCAN can give a metal moments that are too large, or that the real one lacks, and can choose the wrong order."], "caution": "Some of these results are doubtful; see the notes after them.", "values": {"sites": {"Ir1": {"isomer_shift_mm_per_s": 0.32, "quadrupole_splitting_mm_per_s": -1.2, "Vzz_1e21_V_per_m2": -7.78, "asymmetry": 0.13, "Vzz_axis": "along b", "contact_hyperfine_field_T": null}, "Ir2": {"isomer_shift_mm_per_s": 0.3, "quadrupole_splitting_mm_per_s": -0.76, "Vzz_1e21_V_per_m2": -4.89, "asymmetry": 0.18, "Vzz_axis": "along c", "contact_hyperfine_field_T": null}, "Ir3": {"isomer_shift_mm_per_s": 0.26, "quadrupole_splitting_mm_per_s": -0.61, "Vzz_1e21_V_per_m2": -3.94, "asymmetry": 0.1, "Vzz_axis": "along a", "contact_hyperfine_field_T": null}}, "mean_isomer_shift_mm_per_s": 0.29}, "structure": {"cell": {"a": 3.813, "b": 11.408, "c": 3.798}, "sites": [["Co", "2a", 0, 0, 0], ["Ir", "2c", 0.5, 0, 0.5], ["Ir", "4i", 0, 0.3322, 0], ["Ir", "4j", 0, 0.1639, 0.5]], "relaxed_in": "r²SCAN", "starting_structure": "a calculated one from the Alexandria database"}, "ground_state": {"method": "r²SCAN", "program": "dft", "energy_above_hull_meV_per_atom": 15, "magnetic_order": "antiferromagnetic"}, "notes_on_the_results": {"notes": ["The parameters are for atoms at rest. Velocities are for the γ ray of 73 keV. The splitting has the sign of eQVzz, for the ground level's tabulated quadrupole moment Q of +751 mb (Stone, IAEA, INDC(NDS)-0833, 2021). A site's number counts its element's sites in the structure's order.", "At Ir1 the calculation gives a contact hyperfine field of zero.", "At Ir2, a coarser mesh of k-points changes the quadrupole splitting by 0.05 mm/s.", "At Ir2 the calculation gives a contact hyperfine field of size 10.9 T.", "At Ir3, a coarser mesh of k-points changes the quadrupole splitting by 0.04 mm/s.", "At Ir3 the calculation gives a contact hyperfine field of zero.", "By Löwdin's projections in the DFT code, Ir1's d orbitals hold 7.90 electrons, and dxy + dx²−y² − (dxz + dyz)/2 − dz² is +0.08, with z along the axis of Vzz; Ir2's d orbitals hold 7.86 electrons, and dxy + dx²−y² − (dxz + dyz)/2 − dz² is +0.01, with z along the axis of Vzz; Ir3's d orbitals hold 7.91 electrons, and dxy + dx²−y² − (dxz + dyz)/2 − dz² is +0.03, with z along the axis of Vzz. These counts move charge from anions to cations, so they compare only between sites with like neighbours, and to about 0.03 electron. A positive imbalance makes Vzz more positive, but uneven p orbitals, which aren't counted, often outweigh it.", "The isomer shift is against Ir metal, from the density at the nucleus by a straight line that is fitted to the measured shifts of 7 sites. So few sites make the known error itself unsure, and five of them are complex ions, which we calculated in salts of our own choice."]}, "run_times": {"this_property": ["r²SCAN single point with electric field gradients (12 atoms, 1,152 k-points, spin-polarised): 98 s on 16 vCPUs (Intel Xeon).", "r²SCAN single point with electric field gradients on a coarser k-mesh as a check (12 atoms, 540 k-points, spin-polarised): 3.1 min on 4 vCPUs (Intel Xeon).", "r²SCAN single point (12 atoms, 540 k-points, spin-polarised): 32 s on 16 vCPUs (Intel Xeon).", "Together these used 47 vCPU-minutes."]}}